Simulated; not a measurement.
{"formula": "C9H10CoO9", "space_group": "P-1", "property": "Bader charges", "method": {"name": "r²SCAN+U+rVV10 (U = 2.3 eV on Co), with Bader's analysis of the density", "program": "our DFT code", "known_error": "In our tests on over 100 crystals, our DFT code's and VASP's mean charges of an element differed by 0.01 e in the median, and by about 0.3 e at most, in perchlorates, where our DFT code's match a calculation with all the electrons."}, "notes": ["Sites are numbered by element in the order of the structure's list, and are given only where an element's atoms differ by 0.05 e or more.", "A Bader charge is not an oxidation state: in a salt it's usually smaller, and in an alloy it also counts how the atoms share the space.", "Our own script averages the atoms' charges, and gives any maximum of the density on a bond between two like atoms of a non-metal or metalloid to those atoms.", "The remaining notes are on the crystal's structure and ground state.", "In our tests on oxides, the gap in r²SCAN with a U missed measured ones by 0.5 eV on average, and was about as often too wide as too narrow.", "r²SCAN+U+rVV10 can choose the wrong magnetic order, or give one to a crystal that really has none."], "structure": {"cell": {"a": 6.81, "b": 7.143, "c": 12.407, "alpha": 76.38, "beta": 88.75, "gamma": 65.26}, "sites": [["Co", "1a", 0, 0, 0], ["Co", "1e", 0.5, 0.5, 0], ["H", "2i", -0.0169, 0.3079, 0.6322], ["H", "2i", 0.0185, 0.3311, 0.2315], ["H", "2i", 0.0756, 0.0921, 0.2269], ["H", "2i", 0.0966, 0.6155, 0.0382], ["H", "2i", 0.1138, 0.6844, 0.9016], ["H", "2i", 0.1628, 0.2915, 0.4558], ["H", "2i", 0.168, 0.7847, 0.6459], ["H", "2i", 0.2489, 0.8078, 0.3744], ["H", "2i", 0.4333, 0.8654, 0.8832], ["H", "2i", 0.4628, 0.2832, 0.1981], ["C", "2i", 0.1532, 0.2594, 0.8327], ["C", "2i", 0.1515, 0.282, 0.6303], ["C", "2i", 0.251, 0.2742, 0.5318], ["C", "2i", 0.2661, 0.2599, 0.7275], ["C", "2i", 0.3999, 0.7809, 0.1705], ["C", "2i", 0.4165, 0.7839, 0.3723], ["C", "2i", 0.4358, 0.7512, 0.5784], ["C", "2i", 0.4667, 0.2443, 0.5298], ["C", "2i", 0.4844, 0.2251, 0.7266], ["O", "2i", -0.0037, 0.4258, 0.8422], ["O", "2i", 0.0358, 0.7796, 0.7555], ["O", "2i", 0.1585, 0.687, 0.976], ["O", "2i", 0.1976, 0.899, 0.1515], ["O", "2i", 0.2169, 0.0812, 0.904], ["O", "2i", 0.2296, 0.787, 0.5713], ["O", "2i", 0.4533, 0.2741, 0.1209], ["O", "2i", 0.4571, 0.2854, 0.335], ["O", "2i", 0.4836, 0.3364, 0.888]], "relaxed_in": "r²SCAN+U+rVV10 (U = 2.3 eV on Co)", "starting_structure": "a measured one from the Crystallography Open Database"}, "values": {"mean_charges_e": {"Co": 1.48, "H": 0.48, "C": 0.57, "O": -1.26}, "charges_of_unlike_sites_e": {"H1": 0.07, "H2": 0.64, "H3": 0.64, "H4": 0.66, "H5": 0.64, "H6": 0.1, "H7": 0.66, "H8": 0.08, "H9": 0.64, "H10": 0.65, "C1": 1.76, "C2": -0.01, "C3": -0.02, "C4": -0.04, "C5": 1.75, "C6": -0.01, "C7": 1.68, "C8": -0.01, "C9": 0.0}, "mean_basin_volumes_Å3": {"Co": 9.2, "H": 3.1, "C": 8.5, "O": 16.5}}, "ground_state": {"method": "r²SCAN+U+rVV10", "program": "our DFT code", "energy_above_hull_meV_per_atom": 111, "magnetic_order": "ferrimagnetic"}, "notes_on_the_results": {"notes": ["The remaining notes are on the crystal's structure and ground state.", "Its opposed Co moments are equal, as in an antiferromagnet, and it counts as ferrimagnetic only because no symmetry relates their sites."]}, "run_times": {"this_property": ["Our DFT code, r²SCAN+U+rVV10 single point with Bader charges (58 atoms, 80 k-points, spin-polarised): 2.1 min on 16 vCPUs (AMD EPYC)."]}}